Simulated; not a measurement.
{"formula": "In3GaP4", "space_group": "P-43m", "property": "point defect", "of": {"defect": "P on Ga's site"}, "method": {"name": "HSE06 supercell at one k-point, with the atoms held where r²SCAN left them after a search in PBEsol, and corrected for its size", "program": "VASP 6.6.1, with our DFT code for the band gap and the permittivities, and pydefect 0.10.1 for the correction", "known_error": "This sort of defect wasn't checked systematically, but donors' levels deeper than 0.1 eV were 0.3 eV from measured ones on average, and anion vacancies' 0.5 eV."}, "notes": ["Only the nearest neighbours are listed, so longer bonds may be left out.", "The remaining notes are on the crystal's structure and ground state.", "The gap in r²SCAN is typically 20 to 30% too narrow, by our tests."], "caution": "Some of these results are doubtful; see the notes after them.", "structure": {"cell": {"a": 5.792}, "sites": [["In", "3c", 0, 0.5, 0.5], ["Ga", "1a", 0, 0, 0], ["P", "4e", 0.2388, 0.2388, 0.2388]], "relaxed_in": "r²SCAN", "starting_structure": "a calculated one from the Alexandria database"}, "values": {"host_band_gap_eV": 1.57, "stable_charges": [2, 1, 0], "transition_levels": [{"charges": "+2/+1", "above_valence_band_eV": 1.05, "below_conduction_band_eV": 0.52}, {"charges": "+1/0", "above_valence_band_eV": 1.11, "below_conduction_band_eV": 0.46}]}, "ground_state": {"method": "r²SCAN", "program": "our DFT code", "energy_above_hull_meV_per_atom": 19, "magnetic_order": "none"}, "notes_on_the_results": {"notes": ["Charges from +2 to −2 were calculated, in a supercell of 48 atoms whose images lie 10.0 Å apart. There, at one mean-value k-point, away from Γ, VASP relaxed 17 defect structures with PBEsol, and then, with r²SCAN, the best at each charge that the defect held. A relaxation stops, often at its first step in the second functional, once it is predicted to gain under 4 meV more in the first or 8 meV in the second, and that gain is counted. One that runs out of steps may have up to 50 meV left. The size correction (after Kumagai and Oba) uses a static permittivity of 12.5.", "VASP then ran HSE06 on four of the defect's structures and on the perfect cell, with the atoms held. Those are the states that were stable in r²SCAN or might become so, and the hybrid hasn't tested any other charge. The valence-band top is the perfect cell's highest level, moved by r²SCAN's step from its k-point to the true top, and the gap of 1.6 eV is HSE06's by our DFT code.", "As the Fermi level rises through the gap, the defect's charge goes from +2 to +1, then 0. (+2/+1) lies 1.05 eV above the valence-band top and 0.52 eV below the conduction-band bottom. (+1/0) lies 1.11 eV above the valence-band top and 0.46 eV below the conduction-band bottom. No negative state was found to be stable in the gap (though the crossing (0/−1) lies only 0.25 eV inside the conduction band).", "Counting from the valence-band top, the study from r²SCAN's energies, in the same gap, has (+2/+1) at 0.92 eV; (+1/0) at 1.09 eV.", "At a charge of +2, it has 4 P at 2.25 Å, where Ga had 4 P at 2.40 Å. At a charge of +1, with one unpaired electron and 73% of the atoms' spin on five P, it has 4 P at 2.32 Å, where Ga had 4 P at 2.40 Å. At a charge of 0, it has 3 P at 2.25 Å, where Ga had 4 P at 2.40 Å, and lies 1.3 Å off the site.", "The charge +1 is stable by only 0.03 eV, which is within this method's error, so it may not be stable at all."]}, "run_times": {"this_property": ["Our DFT code, r²SCAN single point (8 atoms, 54 k-points): 4 s on 4 vCPUs (Intel Xeon 6975P-C).", "Our DFT code, HSE06 single point with band energies (8 atoms, 5×5×5 k-mesh, bands at 2 k-points): 37 s on 16 vCPUs (AMD EPYC).", "Our DFT code, r²SCAN single point with band energies (8 atoms, 5×5×5 k-mesh, bands at 4 k-points): 7 s on 4 vCPUs (AMD EPYC).", "Our DFT code, r²SCAN DFPT Γ-point phonons, permittivity and Born charges with their ground state (8 atoms, 108 k-points, 500-point k-mesh for the density and further k-points of its own for the field's response): 28 s on 16 vCPUs (AMD EPYC).", "pydefect, finite-size charge corrections, 20 runs: 2 to 3 s each on 4 vCPUs (AMD EPYC), summing to 42 s.", "Its runs, timed or not, include those on the perfect crystal, and the semilocal search for the defect's structures."]}}